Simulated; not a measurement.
{"formula": "Cu2CdSiSe4", "space_group": "Pmn2_1", "property": "phonon spectrum", "method": {"name": "harmonic phonons by finite displacements in r²SCAN", "program": "The DFT code for the forces and phonopy 4.13 for the interpolation, with our own scripts for the force constants and sums", "known_error": "In our tests of r²SCAN on insulators without moments, the highest optical frequency at Γ, without any longitudinal shift, was typically 1.3% from the measured one (91 crystals) and the entropy at 298 K 1.2% (62), with nine in ten within about 6 and 4%, but one soft polar mode was 30% too low."}, "notes": ["The force constants are from frozen waves at 8 distinct wavevectors, on a superlattice that is at least 13 Å across.", "The LO–TO splitting is from Born charges and ε∞ found by perturbation theory with r²SCAN.", "The optical frequencies at Γ are without the shift of the longitudinal modes.", "The sums over the modes are given whether or not the crystal survives to each temperature, and leave out anharmonicity and thermal expansion.", "An instability between the calculated wavevectors could be missed, as could a weak one to a uniform strain.", "The Debye temperature is that of a Debye spectrum with the same mean frequency, and can lie far from the usual one, which rests on the sound waves.", "The dispersion's lines are in the reciprocal axes of the conventional cell, and run from Γ up to the wave that doubles the primitive cell. A point with * is interpolated, which is least sure for the lowest branches, and can make a real mode imaginary. At ζ = 0 the longitudinal modes have their shift for that direction.", "Wavevectors q are in the reciprocal axes of the conventional cell.", "The remaining notes are on the crystal's structure and ground state.", "r²SCAN puts Cu's and Ag's filled d levels too high, so such a compound's gap is typically 0.6 to 1.1 eV too narrow, and can close."], "values": {"has_imaginary_modes": false, "highest_frequency_cm-1": 426, "optical_frequencies_at_gamma_cm-1": [41, 44, 47, 49, 58, 62, 64, 68, 71, 84, 86, 89, 98, 99, 125, 130, 131, 139, 144, 153, 159, 162, 164, 167, 170, 175, 176, 183, 188, 190, 191, 193, 194, 194, 200, 203, 205, 215, 216, 383, 384, 389, 397, 402, 412], "highest_longitudinal_frequency_at_gamma_cm-1": 423, "frequencies_at_zone_boundary_cm-1": {"q = (0, 1/2, 0)": [37, 38, 40, 47, 47, 48, 50, 53, 57, 64, 65, 80, 83, 90, 93, 94, 98, 109, 139, 140, 143, 143, 154, 158, 164, 165, 167, 167, 176, 177, 182, 184, 188, 189, 189, 196, 196, 197, 203, 206, 215, 217, 387, 389, 390, 396, 401, 426], "q = (1/2, 0, 0)": [39, 39, 40, 40, 53, 53, 62, 62, 67, 67, 78, 78, 84, 84, 90, 90, 102, 102, 132, 132, 141, 141, 156, 156, 160, 160, 172, 172, 175, 175, 186, 186, 190, 190, 194, 194, 199, 199, 205, 205, 214, 214, 386, 386, 395, 395, 404, 404], "q = (0, 0, 1/2)": [39, 39, 41, 41, 47, 47, 51, 51, 58, 58, 69, 69, 86, 86, 89, 89, 114, 114, 140, 140, 142, 142, 152, 152, 168, 168, 175, 175, 183, 183, 184, 184, 189, 189, 191, 191, 195, 195, 196, 196, 217, 217, 390, 390, 404, 404, 408, 408], "q = (1/2, 1/2, 0)": [44, 44, 49, 49, 52, 52, 58, 58, 62, 62, 77, 77, 89, 89, 95, 95, 109, 109, 128, 128, 142, 142, 155, 155, 161, 161, 171, 171, 178, 178, 184, 184, 186, 186, 193, 193, 197, 197, 206, 206, 214, 214, 387, 387, 391, 391, 409, 409], "q = (0, 1/2, 1/2)": [45, 45, 50, 50, 50, 50, 54, 54, 58, 58, 75, 75, 79, 79, 86, 86, 124, 124, 134, 134, 148, 148, 151, 151, 168, 168, 174, 174, 182, 182, 185, 185, 187, 187, 188, 188, 196, 196, 196, 196, 217, 217, 396, 396, 398, 398, 412, 412], "q = (1/2, 1/2, 1/2)": [46, 46, 52, 52, 57, 57, 60, 60, 62, 62, 80, 80, 81, 81, 87, 87, 127, 127, 138, 138, 140, 140, 147, 147, 164, 164, 177, 177, 181, 181, 184, 184, 186, 186, 190, 190, 193, 193, 199, 199, 216, 216, 394, 394, 399, 399, 405, 405], "q = (1/2, 0, 1/2)": [48, 48, 49, 49, 54, 54, 58, 58, 59, 59, 80, 80, 82, 82, 91, 91, 118, 118, 130, 130, 144, 144, 148, 148, 166, 166, 175, 175, 181, 181, 184, 184, 189, 189, 193, 193, 196, 196, 198, 198, 216, 216, 393, 393, 398, 398, 403, 403]}, "dispersion_cm-1": {"(ζ, 0, 0)": {"ζ = 0": [0, 0, 0, 41, 44, 48, 49, 58, 62, 64, 68, 71, 84, 86, 89, 99, 99, 125, 130, 131, 144, 148, 153, 159, 162, 164, 168, 170, 176, 177, 183, 188, 190, 193, 193, 194, 194, 200, 203, 206, 215, 215, 384, 389, 397, 399, 402, 412], "ζ = 1/4*": [21, 21, 43, 48, 49, 52, 52, 59, 60, 65, 66, 74, 86, 87, 89, 95, 100, 113, 129, 138, 141, 145, 153, 157, 161, 163, 170, 172, 174, 176, 186, 187, 190, 191, 192, 194, 198, 200, 203, 206, 214, 215, 384, 390, 394, 399, 401, 408], "ζ = 1/2": [39, 39, 40, 40, 53, 53, 62, 62, 67, 67, 78, 78, 84, 84, 90, 90, 102, 102, 132, 132, 141, 141, 156, 156, 160, 160, 172, 172, 175, 175, 186, 186, 190, 190, 194, 194, 199, 199, 205, 205, 214, 214, 386, 386, 395, 395, 404, 404]}, "(0, ζ, 0)": {"ζ = 0": [0, 0, 0, 41, 44, 47, 49, 58, 62, 64, 68, 71, 84, 86, 89, 98, 99, 125, 131, 136, 139, 144, 153, 159, 162, 164, 167, 170, 175, 176, 183, 188, 191, 191, 193, 194, 197, 200, 203, 205, 215, 216, 383, 384, 389, 397, 403, 423], "ζ = 1/4*": [23, 23, 41, 44, 47, 49, 52, 57, 59, 60, 67, 71, 81, 85, 90, 96, 97, 122, 135, 137, 141, 144, 153, 158, 163, 165, 168, 169, 172, 178, 182, 186, 190, 190, 191, 192, 196, 200, 203, 206, 215, 217, 385, 385, 393, 396, 400, 424], "ζ = 1/2": [37, 38, 40, 47, 47, 48, 50, 53, 57, 64, 65, 80, 83, 90, 93, 94, 98, 109, 139, 140, 143, 143, 154, 158, 164, 165, 167, 167, 176, 177, 182, 184, 188, 189, 189, 196, 196, 197, 203, 206, 215, 217, 387, 389, 390, 396, 401, 426]}, "(0, 0, ζ)": {"ζ = 0": [0, 0, 0, 41, 44, 47, 49, 58, 62, 64, 68, 71, 84, 86, 89, 98, 99, 125, 130, 131, 139, 144, 156, 159, 162, 166, 167, 170, 175, 176, 184, 188, 190, 191, 194, 194, 198, 201, 203, 205, 215, 215, 383, 389, 395, 401, 402, 412], "ζ = 1/4*": [24, 24, 42, 46, 47, 47, 54, 56, 60, 60, 63, 68, 83, 84, 88, 93, 96, 129, 135, 137, 141, 144, 153, 157, 164, 166, 169, 173, 177, 179, 185, 185, 190, 191, 193, 193, 195, 198, 200, 201, 216, 217, 386, 390, 399, 403, 404, 411], "ζ = 1/2": [39, 39, 41, 41, 47, 47, 51, 51, 58, 58, 69, 69, 86, 86, 89, 89, 114, 114, 140, 140, 142, 142, 152, 152, 168, 168, 175, 175, 183, 183, 184, 184, 189, 189, 191, 191, 195, 195, 196, 196, 217, 217, 390, 390, 404, 404, 408, 408]}}, "density_of_states": {"bin_width_cm-1": 25, "percent_of_modes": [0, 8, 14, 11, 3, 9, 11, 23, 7, 0, 0, 0, 0, 0, 0, 8, 5, 0]}, "mean_frequency_cm-1": 164, "mean_frequency_by_element_cm-1": {"Cu": 116, "Cd": 95, "Si": 351, "Se": 159}, "debye_temperature_of_the_mean_frequency_K": 314, "widest_gap_cm-1": 166, "branch_groups": [{"branches": 40, "range_cm-1": [0, 207], "kinetic_energy_percent": {"Se": 53, "Cu": 30, "Cd": 15}}, {"branches": 2, "range_cm-1": [214, 217], "kinetic_energy_percent": {"Se": 96}}, {"branches": 6, "range_cm-1": [383, 426], "kinetic_energy_percent": {"Si": 83, "Se": 16}}], "zero_point_energy_meV_per_atom": 30.5, "vibrational_free_energy_meV_per_atom": {"50 K": 29, "100 K": 24, "200 K": 2, "298 K": -31, "600 K": -175, "1000 K": -426}, "vibrational_entropy_J_per_K_mol_atoms": {"50 K": 5.6, "100 K": 14.4, "200 K": 27.8, "298 K": 36.8, "600 K": 53.6, "1000 K": 66.2}, "isochoric_heat_capacity_J_per_K_mol_atoms": {"50 K": 9.0, "100 K": 16.4, "200 K": 21.7, "298 K": 23.3, "600 K": 24.5, "1000 K": 24.8}, "isochoric_specific_heat_at_298_K_J_per_g_K": 0.319, "mean_on_site_force_constant_N_per_m": {"Cu": 61, "Cd": 81, "Si": 223, "Se": 143}, "rms_displacement_along_one_axis_at_298_K_Å": {"Cu": 0.135, "Cd": 0.131, "Si": 0.093, "Se": 0.103}, "rms_displacement_along_one_axis_at_0_K_Å": {"Cu": 0.054, "Cd": 0.047, "Si": 0.048, "Se": 0.043}, "rms_displacement_by_axis_at_298_K_Å": {"Cu": {"a": 0.134, "b": 0.141, "c": 0.129}, "Cd": {"a": 0.133, "b": 0.136, "c": 0.125}, "Si": {"a": 0.094, "b": 0.094, "c": 0.091}, "Se": {"a": 0.105, "b": 0.105, "c": 0.1}}}, "structure": {"cell": {"a": 8.016, "b": 6.809, "c": 6.569}, "sites": [["Cu", "4b", 0.2521, 0.1755, 0], ["Cd", "2a", 0, 0.6514, 0.0052], ["Si", "2a", 0, 0.3218, 0.5073], ["Se", "2a", 0, 0.2924, 0.1576], ["Se", "2a", 0, 0.6474, 0.6003], ["Se", "4b", 0.2277, 0.1572, 0.635]], "relaxed_in": "r²SCAN", "starting_structure": "a calculated one from the Materials Project"}, "ground_state": {"method": "r²SCAN", "program": "dft", "energy_above_hull_meV_per_atom": 0, "magnetic_order": "none"}, "notes_on_the_results": {"notes": ["The zone's boundary is listed only where a wave doubles the cell. The softest mode there has 43% of its kinetic energy on Se, 29% on Cd and 28% on Cu, and moves the atoms mostly along a."]}, "run_times": {"this_property": ["r²SCAN single point, 119 runs: from 35 s (16 atoms, 192 k-points) to 3.4 min (32 atoms, 96 k-points) on 16 vCPUs, summing to 3.1 h.", "r²SCAN DFPT permittivity and Born charges with their ground state (16 atoms, 120 k-points, further k-points of its own for the field's response): 2.9 min on 16 vCPUs (AMD EPYC).", "phonopy, phonon spectrum and thermal properties from given force constants (16 atoms): 3 s on 4 vCPUs (AMD EPYC).", "phonopy, phonon density of states from given force constants (16 atoms): 2 s on 4 vCPUs (AMD EPYC).", "phonopy, phonon dispersion from given force constants (16 atoms): 2 s on 4 vCPUs (AMD EPYC).", "Together these used 51 vCPU-hours."]}}